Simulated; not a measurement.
{"material": "amorphous Ga₀.₆Mg₀.₄O₁.₁₁N₀.₁₂ on GaN", "family": "amorphous insulators on GaN and silicon carbide", "design": {"channel": "GaN", "host": "Ga", "guest": "Mg", "share": 0.4, "nitrogen": 0.1}, "what": "one periodic stack of amorphous Ga₀.₆Mg₀.₄O₁.₁₁N₀.₁₂ and GaN(0001), with two interfaces", "formula": "Ga156Mg24H18N128O75", "method": "Quenched from the melt with the learned potential PET-MAD, and partly relaxed in r²SCAN with the channel's inner planes held. The barriers use this stack's line-up, HSE06 edges for the channel, and dielectric-dependent PBE0 edges for the vibrating glass. The channel is two mirrored halves, whose backs are capped with hydrogen and face each other across a gap.", "check_against_measurements": {"summary": "Barriers for holes were compared with 18 photoemission values from three groups, mostly of simple oxides on GaN. A change of insulator within one group's values was 0.63 eV off, against 1.03 eV for predicting no change, but among the metal oxides alone it was hardly better than predicting no change. Barriers for electrons failed the same check (1.6 eV off, no better than no change), and oxynitrides, the interface's own dipole and the other properties are unchecked.", "properties": {"barrier for holes": {"bar": "missed, with an error in a change of 0.63 eV, where 0.5 was allowed and predicting no change gives 1.03", "least_change_taken_as_resolved": "0.65 eV"}}, "failed": {"barrier for electrons": "an error in a change of 1.63 eV, against a bar of 0.50 and 1.60 for predicting no change"}}, "known_limit": "Against 12 measured cases on GaN and SiC, ten of this method's conduction edges were within about 0.8 eV, as often high as low. MgO's was about 3 eV too low, and that of an oxide of Al and Ti 1.5 eV too high. So a change in the barrier for electrons between insulators was no better than predicting none.", "caveats": ["By our own rule, a cell is partly crystallised if its cations' strongest Bragg peak is over half a perfect crystal's. Glassy ones have 0.15 to 0.4 of it, and some lie between.", "The hybrid's gaps of these glasses can miss those of real films by about 2 eV either way. Silica's is 9.9 eV against a measured 8.9 (Afanas'ev and Stesmans, 2000), and MgO's barriers on GaN are 2.3 eV for holes and 0.1 for electrons, against a measured 1.2 and 2.8 (Supardan and colleagues, 2019)."], "against_photoemission": "This very pair wasn't compared. In the check's Ga₂O₃ on GaN, the insulator's conduction edge over the channel's valence edge is 0.38 eV below one group's measured value, and the barrier for holes is within 0.1 eV of one group's measured value. Nitrogen moves the valence edge, and this design may miss by another amount.", "quench_ps": 13.8, "partly_crystallised": false, "strongest_bragg_peak_of_the_cations": 0.291, "barriers_ev": {"electrons": 0.869, "holes": 0.446}, "r2scan_gap_at_one_k_point_ev": 1.282, "largest_force_left_ev_angstrom": 0.08, "structure_from_learned_potential": {"lattice_angstrom": [[9.567, 5.524, 0.0], [-9.567, 5.524, 0.0], [0.0, 0.0, 48.428]], "sites_fractional": [["Ga", 0.0006, 0.5039, 0.5776], ["Ga", 0.1646, 0.8336, 0.5797], ["Ga", 0.9987, 0.9998, 0.5799], ["Ga", 0.1654, 0.3361, 0.577], ["Ga", 0.3342, 0.6682, 0.5799], ["Ga", 0.3311, 0.1639, 0.5769], ["Ga", 0.499, 0.4967, 0.5805], ["Ga", 0.6644, 0.834, 0.5782], ["Ga", 0.4987, 0.0, 0.5778], ["Ga", 0.6702, 0.3326, 0.5781], ["Ga", 0.8308, 0.6671, 0.5809], ["Ga", 0.8365, 0.1698, 0.5815], ["N", 0.1693, 0.6699, 0.5657], ["N", 0.3315, 0.9989, 0.5654], ["N", 0.1647, 0.1667, 0.566], ["N", 0.3357, 0.5009, 0.5666], ["N", 0.4985, 0.8335, 0.5654], ["N", 0.5003, 0.3325, 0.5664], ["N", 0.6619, 0.6642, 0.5666], ["N", 0.8339, 0.0025, 0.567], ["N", 0.6701, 0.1656, 0.5661], ["N", 0.8323, 0.5024, 0.566], ["N", 0.9978, 0.8342, 0.5664], ["N", 0.9976, 0.3334, 0.5655], ["Ga", 0.1676, 0.6676, 0.5257], ["Ga", 0.3328, 0.9991, 0.5253], ["Ga", 0.1658, 0.166, 0.5254], ["Ga", 0.3345, 0.5009, 0.5258], ["Ga", 0.4995, 0.8329, 0.5255], ["Ga", 0.5004, 0.3339, 0.5256], ["Ga", 0.6662, 0.666, 0.5261], ["Ga", 0.8338, 0.001, 0.5262], ["Ga", 0.6678, 0.1664, 0.5257], ["Ga", 0.8333, 0.501, 0.5257], ["Ga", 0.9996, 0.8333, 0.5261], ["Ga", 0.9987, 0.3327, 0.5254], ["N", 0.0, 0.5, 0.5125], ["N", 0.1667, 0.8333, 0.5125], ["N", 0.0, 0.0, 0.5125], ["N", 0.1667, 0.3333, 0.5125], ["N", 0.3333, 0.6667, 0.5125], ["N", 0.3333, 0.1667, 0.5125], ["N", 0.5, 0.5, 0.5125], ["N", 0.6667, 0.8333, 0.5125], ["N", 0.5, 0.0, 0.5125], ["N", 0.6667, 0.3333, 0.5125], ["N", 0.8333, 0.6667, 0.5125], ["N", 0.8333, 0.1667, 0.5125], ["Ga", 0.0, 0.5, 0.4721], ["Ga", 0.1667, 0.8333, 0.4721], ["Ga", 0.0, 0.0, 0.4721], ["Ga", 0.1667, 0.3333, 0.4721], ["Ga", 0.3333, 0.6667, 0.4721], ["Ga", 0.3333, 0.1667, 0.4721], ["Ga", 0.5, 0.5, 0.4721], ["Ga", 0.6667, 0.8333, 0.4721], ["Ga", 0.5, 0.0, 0.4721], ["Ga", 0.6667, 0.3333, 0.4721], ["Ga", 0.8333, 0.6667, 0.4721], ["Ga", 0.8333, 0.1667, 0.4721], ["N", 0.1667, 0.6667, 0.4589], ["N", 0.3333, 1.0, 0.4589], ["N", 0.1667, 0.1667, 0.4589], ["N", 0.3333, 0.5, 0.4589], ["N", 0.5, 0.8333, 0.4589], ["N", 0.5, 0.3333, 0.4589], ["N", 0.6667, 0.6667, 0.4589], ["N", 0.8333, 1.0, 0.4589], ["N", 0.6667, 0.1667, 0.4589], ["N", 0.8333, 0.5, 0.4589], ["N", 0.0, 0.8333, 0.4589], ["N", 1.0, 0.3333, 0.4589], ["Ga", 0.1667, 0.6667, 0.4185], ["Ga", 0.3333, 1.0, 0.4185], ["Ga", 0.1667, 0.1667, 0.4185], ["Ga", 0.3333, 0.5, 0.4185], ["Ga", 0.5, 0.8333, 0.4185], ["Ga", 0.5, 0.3333, 0.4185], ["Ga", 0.6667, 0.6667, 0.4185], ["Ga", 0.8333, 1.0, 0.4185], ["Ga", 0.6667, 0.1667, 0.4185], ["Ga", 0.8333, 0.5, 0.4185], ["Ga", 0.0, 0.8333, 0.4185], ["Ga", 1.0, 0.3333, 0.4185], ["N", 0.0, 0.5, 0.4053], ["N", 0.1667, 0.8333, 0.4053], ["N", 0.0, 0.0, 0.4053], ["N", 0.1667, 0.3333, 0.4053], ["N", 0.3333, 0.6667, 0.4053], ["N", 0.3333, 0.1667, 0.4053], ["N", 0.5, 0.5, 0.4053], ["N", 0.6667, 0.8333, 0.4053], ["N", 0.5, 0.0, 0.4053], ["N", 0.6667, 0.3333, 0.4053], ["N", 0.8333, 0.6667, 0.4053], ["N", 0.8333, 0.1667, 0.4053], ["Ga", 0.0, 0.5, 0.3649], ["Ga", 0.1667, 0.8333, 0.3649], ["Ga", 0.0, 0.0, 0.3649], ["Ga", 0.1667, 0.3333, 0.3649], ["Ga", 0.3333, 0.6667, 0.3649], ["Ga", 0.3333, 0.1667, 0.3649], ["Ga", 0.5, 0.5, 0.3649], ["Ga", 0.6667, 0.8333, 0.3649], ["Ga", 0.5, 0.0, 0.3649], ["Ga", 0.6667, 0.3333, 0.3649], ["Ga", 0.8333, 0.6667, 0.3649], ["Ga", 0.8333, 0.1667, 0.3649], ["N", 0.1667, 0.6667, 0.3516], ["N", 0.3333, 1.0, 0.3516], ["N", 0.1667, 0.1667, 0.3516], ["N", 0.3333, 0.5, 0.3516], ["N", 0.5, 0.8333, 0.3516], ["N", 0.5, 0.3333, 0.3516], ["N", 0.6667, 0.6667, 0.3516], ["N", 0.8333, 1.0, 0.3516], ["N", 0.6667, 0.1667, 0.3516], ["N", 0.8333, 0.5, 0.3516], ["N", 0.0, 0.8333, 0.3516], ["N", 1.0, 0.3333, 0.3516], ["H", 0.3333, 1.0, 0.3306], ["H", 0.1667, 0.1667, 0.3306], ["H", 0.3333, 0.5, 0.3306], ["H", 0.5, 0.8333, 0.3306], ["H", 0.6667, 0.6667, 0.3306], ["H", 0.6667, 0.1667, 0.3306], ["H", 0.8333, 0.5, 0.3306], ["H", 0.0, 0.8333, 0.3306], ["H", 1.0, 0.3333, 0.3306], ["Ga", 1.0, 0.5002, 0.0009], ["Ga", 0.1661, 0.8358, 0.9991], ["Ga", 0.9989, 0.9989, 0.0004], ["Ga", 0.166, 0.3302, 0.0009], ["Ga", 0.3329, 0.6679, 0.9998], ["Ga", 0.3341, 0.1673, 0.0006], ["Ga", 0.4988, 0.4998, 0.9986], ["Ga", 0.6628, 0.8289, 0.0018], ["Ga", 0.4992, 0.9984, 0.9999], ["Ga", 0.6677, 0.33, 0.0007], ["Ga", 0.8304, 0.6646, 0.0011], ["Ga", 0.8348, 0.1619, 0.9999], ["N", 0.1662, 0.6686, 0.013], ["N", 0.3335, 0.9993, 0.0131], ["N", 0.1656, 0.1645, 0.0138], ["N", 0.3319, 0.4997, 0.013], ["N", 0.4979, 0.8328, 0.0136], ["N", 0.5016, 0.3345, 0.0125], ["N", 0.6635, 0.6632, 0.0139], ["N", 0.8317, 0.995, 0.0139], ["N", 0.6666, 0.1624, 0.0132], ["N", 0.8332, 0.4985, 0.0139], ["N", 0.9993, 0.8323, 0.0127], ["N", 0.9997, 0.3326, 0.0127], ["Ga", 0.167, 0.6673, 0.0534], ["Ga", 0.3334, 0.9997, 0.0535], ["Ga", 0.1666, 0.1663, 0.0539], ["Ga", 0.3337, 0.5003, 0.0533], ["Ga", 0.4996, 0.8334, 0.0538], ["Ga", 0.5004, 0.3341, 0.0533], ["Ga", 0.6659, 0.6658, 0.0539], ["Ga", 0.8334, 0.9995, 0.0539], ["Ga", 0.6666, 0.1658, 0.0535], ["Ga", 0.8334, 0.4998, 0.0539], ["Ga", 0.0003, 0.8334, 0.0534], ["Ga", 1.0, 0.3332, 0.0535], ["N", 0.0, 0.5, 0.0668], ["N", 0.1667, 0.8333, 0.0668], ["N", 0.0, 0.0, 0.0668], ["N", 0.1667, 0.3333, 0.0668], ["N", 0.3333, 0.6667, 0.0668], ["N", 0.3333, 0.1667, 0.0668], ["N", 0.5, 0.5, 0.0668], ["N", 0.6667, 0.8333, 0.0668], ["N", 0.5, 0.0, 0.0668], ["N", 0.6667, 0.3333, 0.0668], ["N", 0.8333, 0.6667, 0.0668], ["N", 0.8333, 0.1667, 0.0668], ["Ga", 0.0, 0.5, 0.1073], ["Ga", 0.1667, 0.8333, 0.1073], ["Ga", 0.0, 0.0, 0.1073], ["Ga", 0.1667, 0.3333, 0.1073], ["Ga", 0.3333, 0.6667, 0.1073], ["Ga", 0.3333, 0.1667, 0.1073], ["Ga", 0.5, 0.5, 0.1073], ["Ga", 0.6667, 0.8333, 0.1073], ["Ga", 0.5, 0.0, 0.1073], ["Ga", 0.6667, 0.3333, 0.1073], ["Ga", 0.8333, 0.6667, 0.1073], ["Ga", 0.8333, 0.1667, 0.1073], ["N", 0.1667, 0.6667, 0.1205], ["N", 0.3333, 1.0, 0.1205], ["N", 0.1667, 0.1667, 0.1205], ["N", 0.3333, 0.5, 0.1205], ["N", 0.5, 0.8333, 0.1205], ["N", 0.5, 0.3333, 0.1205], ["N", 0.6667, 0.6667, 0.1205], ["N", 0.8333, 1.0, 0.1205], ["N", 0.6667, 0.1667, 0.1205], ["N", 0.8333, 0.5, 0.1205], ["N", 0.0, 0.8333, 0.1205], ["N", 1.0, 0.3333, 0.1205], ["Ga", 0.1667, 0.6667, 0.1609], ["Ga", 0.3333, 1.0, 0.1609], ["Ga", 0.1667, 0.1667, 0.1609], ["Ga", 0.3333, 0.5, 0.1609], ["Ga", 0.5, 0.8333, 0.1609], ["Ga", 0.5, 0.3333, 0.1609], ["Ga", 0.6667, 0.6667, 0.1609], ["Ga", 0.8333, 1.0, 0.1609], ["Ga", 0.6667, 0.1667, 0.1609], ["Ga", 0.8333, 0.5, 0.1609], ["Ga", 0.0, 0.8333, 0.1609], ["Ga", 1.0, 0.3333, 0.1609], ["N", 0.0, 0.5, 0.1741], ["N", 0.1667, 0.8333, 0.1741], ["N", 0.0, 0.0, 0.1741], ["N", 0.1667, 0.3333, 0.1741], ["N", 0.3333, 0.6667, 0.1741], ["N", 0.3333, 0.1667, 0.1741], ["N", 0.5, 0.5, 0.1741], ["N", 0.6667, 0.8333, 0.1741], ["N", 0.5, 0.0, 0.1741], ["N", 0.6667, 0.3333, 0.1741], ["N", 0.8333, 0.6667, 0.1741], ["N", 0.8333, 0.1667, 0.1741], ["Ga", 0.0, 0.5, 0.2145], ["Ga", 0.1667, 0.8333, 0.2145], ["Ga", 0.0, 0.0, 0.2145], ["Ga", 0.1667, 0.3333, 0.2145], ["Ga", 0.3333, 0.6667, 0.2145], ["Ga", 0.3333, 0.1667, 0.2145], ["Ga", 0.5, 0.5, 0.2145], ["Ga", 0.6667, 0.8333, 0.2145], ["Ga", 0.5, 0.0, 0.2145], ["Ga", 0.6667, 0.3333, 0.2145], ["Ga", 0.8333, 0.6667, 0.2145], ["Ga", 0.8333, 0.1667, 0.2145], ["N", 0.1667, 0.6667, 0.2277], ["N", 0.3333, 1.0, 0.2277], ["N", 0.1667, 0.1667, 0.2277], ["N", 0.3333, 0.5, 0.2277], ["N", 0.5, 0.8333, 0.2277], ["N", 0.5, 0.3333, 0.2277], ["N", 0.6667, 0.6667, 0.2277], ["N", 0.8333, 1.0, 0.2277], ["N", 0.6667, 0.1667, 0.2277], ["N", 0.8333, 0.5, 0.2277], ["N", 0.0, 0.8333, 0.2277], ["N", 1.0, 0.3333, 0.2277], ["H", 0.3333, 1.0, 0.2488], ["H", 0.1667, 0.1667, 0.2488], ["H", 0.3333, 0.5, 0.2488], ["H", 0.5, 0.8333, 0.2488], ["H", 0.6667, 0.6667, 0.2488], ["H", 0.6667, 0.1667, 0.2488], ["H", 0.8333, 0.5, 0.2488], ["H", 0.0, 0.8333, 0.2488], ["H", 1.0, 0.3333, 0.2488], ["O", 0.4907, 0.9993, 0.616], ["Ga", 0.6898, 0.5616, 0.8305], ["Mg", 0.6144, 0.4386, 0.8924], ["Ga", 0.579, 0.0089, 0.8957], ["N", 0.9168, 0.9178, 0.7633], ["O", 0.8303, 0.8465, 0.9206], ["O", 0.437, 0.7709, 0.8137], ["O", 0.6048, 0.7836, 0.7714], ["Ga", 0.4165, 0.7731, 0.7738], ["Ga", 0.0122, 0.3608, 0.6323], ["O", 0.0156, 0.5077, 0.615], ["O", 0.6808, 0.2022, 0.9046], ["N", 0.1644, 0.0859, 0.9118], ["O", 0.2763, 0.6003, 0.7591], ["Mg", 0.3371, 0.0108, 0.9427], ["Ga", 0.4967, 0.3089, 0.6315], ["O", 0.8902, 0.9482, 0.8561], ["O", 0.3203, 0.5445, 0.706], ["N", 0.3304, 0.6717, 0.9598], ["Mg", 0.1333, 0.6538, 0.7482], ["O", 0.8389, 0.7181, 0.8137], ["O", 0.2717, 0.4895, 0.9119], ["Mg", 0.907, 0.9202, 0.8088], ["O", 0.6748, 0.4241, 0.6996], ["Mg", 0.1849, 0.1445, 0.6935], ["Mg", 0.2798, 0.1186, 0.8182], ["Ga", 0.5018, 0.8371, 0.9429], ["N", 0.3147, 0.5641, 0.8606], ["O", 0.7972, 0.5116, 0.9137], ["Ga", 0.4361, 0.6303, 0.8914], ["O", 0.703, 0.4388, 0.8047], ["O", 0.6777, 0.983, 0.9243], ["Ga", 0.105, 0.8099, 0.691], ["O", 0.1992, 0.0833, 0.8556], ["Mg", 0.5246, 0.4261, 0.7843], ["O", 0.2212, 0.7614, 0.7104], ["Ga", 0.9363, 0.5977, 0.8866], ["N", 0.5309, 0.9784, 0.7661], ["O", 0.0006, 0.6886, 0.768], ["O", 0.8359, 0.1385, 0.9627], ["O", 0.698, 0.3252, 0.9632], ["Mg", 0.5492, 0.1594, 0.8489], ["O", 0.3415, 0.835, 0.6585], ["O", 0.3204, 0.1542, 0.9629], ["Mg", 0.7741, 0.7586, 0.8811], ["O", 0.4346, 0.4366, 0.7488], ["Ga", 0.8269, 0.4965, 0.9496], ["Ga", 0.8532, 0.8478, 0.6967], ["O", 0.1014, 0.9503, 0.808], ["Mg", 0.8808, 0.5466, 0.6964], ["O", 0.6515, 0.8198, 0.9631], ["Ga", 0.8194, 0.9744, 0.945], ["O", 0.5046, 0.1888, 0.6581], ["O", 0.665, 0.0674, 0.8597], ["O", 0.1704, 0.9729, 0.6706], ["O", 0.0066, 0.0196, 0.6196], ["Ga", 0.1677, 0.178, 0.6317], ["Mg", 0.3867, 0.0303, 0.7766], ["Ga", 0.071, 0.8845, 0.7705], ["O", 0.013, 0.5066, 0.7173], ["O", 0.2152, 0.8043, 0.8532], ["O", 0.343, 0.6683, 0.618], ["O", 0.7051, 0.5828, 0.7601], ["Ga", 0.1666, 0.674, 0.947], ["Mg", 0.3214, 0.4863, 0.6459], ["O", 0.6719, 0.7103, 0.7139], ["Mg", 0.074, 0.8734, 0.848], ["Ga", 0.5317, 0.2433, 0.6962], ["Ga", 0.1718, 0.1626, 0.9462], ["Ga", 0.3204, 0.8448, 0.8216], ["Ga", 0.5041, 0.6938, 0.6985], ["O", 0.4983, 0.4742, 0.6212], ["O", 0.9326, 0.7452, 0.7085], ["O", 0.1423, 0.4887, 0.6596], ["Ga", 0.4852, 0.8259, 0.6391], ["O", 0.579, 0.5988, 0.9035], ["O", 0.3222, 0.1637, 0.6164], ["O", 0.2504, 0.2794, 0.6619], ["O", 0.1255, 0.6973, 0.9112], ["O", 0.1736, 0.8396, 0.9599], ["O", 0.6158, 0.7601, 0.8553], ["Ga", 0.6208, 0.0213, 0.7312], ["O", 0.1583, 0.8369, 0.6174], ["O", 0.2273, 0.004, 0.7506], ["O", 0.3715, 0.2192, 0.7122], ["N", 0.4437, 0.8061, 0.9028], ["O", 0.9824, 0.4672, 0.8758], ["O", 0.4853, 0.2623, 0.8729], ["Ga", 0.7252, 0.9465, 0.8459], ["Ga", 0.9721, 0.0875, 0.7416], ["Ga", 0.6905, 0.9807, 0.7799], ["O", 0.4908, 0.5171, 0.9605], ["O", 0.8212, 0.8505, 0.6592], ["O", 0.9779, 0.7811, 0.8829], ["Ga", 0.8368, 0.5957, 0.7858], ["O", 0.1858, 0.3248, 0.9622], ["O", 0.0212, 0.2553, 0.8794], ["Mg", 0.8505, 0.2655, 0.8826], ["O", 0.0157, 0.6701, 0.6644], ["Mg", 0.4034, 0.9085, 0.6953], ["O", 0.6567, 0.8409, 0.6166], ["O", 0.8197, 0.6825, 0.6176], ["Ga", 0.3227, 0.4981, 0.9478], ["O", 0.0021, 0.5253, 0.9619], ["O", 0.5161, 0.5262, 0.8179], ["O", 0.4127, 0.0429, 0.8214], ["O", 0.7484, 0.5602, 0.8648], ["O", 0.2654, 0.8169, 0.7848], ["O", 0.1583, 0.3337, 0.6159], ["Mg", 0.0197, 0.872, 0.9209], ["O", 0.8094, 0.643, 0.9634], ["N", 0.1534, 0.2479, 0.7413], ["Mg", 0.6702, 0.6668, 0.9407], ["Mg", 0.1612, 0.6722, 0.6378], ["Ga", 0.3143, 0.1286, 0.8868], ["O", 0.5277, 0.8543, 0.7115], ["Ga", 0.2739, 0.4465, 0.7422], ["O", 0.7907, 0.0108, 0.8107], ["Ga", 0.6467, 0.1437, 0.6354], ["O", 0.6505, 0.3051, 0.6162], ["O", 0.7966, 0.0786, 0.7469], ["O", 0.0004, 0.0123, 0.9617], ["Ga", 0.2981, 0.2053, 0.7489], ["Mg", 0.9863, 0.8131, 0.6388], ["O", 0.9718, 0.0321, 0.7044], ["N", 0.8431, 0.1814, 0.6236], ["Mg", 0.6022, 0.5049, 0.7257], ["O", 0.3715, 0.9992, 0.9007], ["Ga", 0.1639, 0.5633, 0.6955], ["Ga", 0.2804, 0.8026, 0.8886], ["Mg", 0.0508, 0.0999, 0.8767], ["Ga", 0.452, 0.6359, 0.8338], ["Mg", 0.6905, 0.1617, 0.944], ["Ga", 0.7998, 0.9907, 0.6393], ["O", 0.6447, 0.9939, 0.6566], ["O", 0.5011, 0.6697, 0.6606], ["O", 0.386, 0.219, 0.7837], ["O", 0.4965, 0.9957, 0.9602], ["Ga", 0.148, 0.4428, 0.8782], ["Mg", 0.6619, 0.6795, 0.6368], ["Ga", 0.7405, 0.7642, 0.7543], ["Mg", 0.3153, 0.9868, 0.6403], ["O", 0.5494, 0.0975, 0.7077]]}, "structure_after_r2scan": {"lattice_angstrom": [[9.567, 5.524, 0.0], [-9.567, 5.524, 0.0], [0.0, 0.0, 48.428]], "sites_fractional": [["Ga", 0.0009, 0.5035, 0.5781], ["Ga", 0.165, 0.8333, 0.5795], ["Ga", 0.0008, 0.0004, 0.5801], ["Ga", 0.166, 0.3364, 0.5775], ["Ga", 0.3343, 0.6681, 0.58], ["Ga", 0.3325, 0.1646, 0.5768], ["Ga", 0.4999, 0.4975, 0.5807], ["Ga", 0.6648, 0.8348, 0.5784], ["Ga", 0.4991, 0.0005, 0.5779], ["Ga", 0.6706, 0.333, 0.5782], ["Ga", 0.8316, 0.6682, 0.581], ["Ga", 0.8368, 0.1698, 0.5821], ["N", 0.1692, 0.6692, 0.5657], ["N", 0.3321, 0.9992, 0.5652], ["N", 0.1661, 0.1678, 0.5659], ["N", 0.3361, 0.5009, 0.5667], ["N", 0.4989, 0.8339, 0.5655], ["N", 0.5012, 0.3335, 0.5662], ["N", 0.6625, 0.6652, 0.5667], ["N", 0.8351, 0.0029, 0.5673], ["N", 0.6707, 0.166, 0.5661], ["N", 0.8331, 0.503, 0.5662], ["N", 0.9985, 0.8346, 0.5663], ["N", 0.998, 0.3331, 0.5658], ["Ga", 0.1675, 0.6674, 0.5258], ["Ga", 0.3328, 0.999, 0.5253], ["Ga", 0.1658, 0.1662, 0.5255], ["Ga", 0.3345, 0.5008, 0.526], ["Ga", 0.4995, 0.833, 0.5256], ["Ga", 0.5005, 0.3342, 0.5257], ["Ga", 0.6662, 0.6661, 0.5263], ["Ga", 0.8339, 0.0011, 0.5264], ["Ga", 0.6679, 0.1664, 0.5259], ["Ga", 0.8335, 0.5012, 0.5259], ["Ga", 0.9996, 0.8333, 0.5262], ["Ga", 0.9987, 0.3327, 0.5257], ["N", 0.0, 0.5, 0.5125], ["N", 0.1667, 0.8333, 0.5125], ["N", 0.0, 0.0, 0.5125], ["N", 0.1667, 0.3333, 0.5125], ["N", 0.3333, 0.6667, 0.5125], ["N", 0.3333, 0.1667, 0.5125], ["N", 0.5, 0.5, 0.5125], ["N", 0.6667, 0.8333, 0.5125], ["N", 0.5, 0.0, 0.5125], ["N", 0.6667, 0.3333, 0.5125], ["N", 0.8333, 0.6667, 0.5125], ["N", 0.8333, 0.1667, 0.5125], ["Ga", 0.0, 0.5, 0.4721], ["Ga", 0.1667, 0.8333, 0.4721], ["Ga", 0.0, 0.0, 0.4721], ["Ga", 0.1667, 0.3333, 0.4721], ["Ga", 0.3333, 0.6667, 0.4721], ["Ga", 0.3333, 0.1667, 0.4721], ["Ga", 0.5, 0.5, 0.4721], ["Ga", 0.6667, 0.8333, 0.4721], ["Ga", 0.5, 0.0, 0.4721], ["Ga", 0.6667, 0.3333, 0.4721], ["Ga", 0.8333, 0.6667, 0.4721], ["Ga", 0.8333, 0.1667, 0.4721], ["N", 0.1667, 0.6667, 0.4589], ["N", 0.3333, 1.0, 0.4589], ["N", 0.1667, 0.1667, 0.4589], ["N", 0.3333, 0.5, 0.4589], ["N", 0.5, 0.8333, 0.4589], ["N", 0.5, 0.3333, 0.4589], ["N", 0.6667, 0.6667, 0.4589], ["N", 0.8333, 1.0, 0.4589], ["N", 0.6667, 0.1667, 0.4589], ["N", 0.8333, 0.5, 0.4589], ["N", 0.0, 0.8333, 0.4589], ["N", 1.0, 0.3333, 0.4589], ["Ga", 0.1667, 0.6667, 0.4185], ["Ga", 0.3333, 1.0, 0.4185], ["Ga", 0.1667, 0.1667, 0.4185], ["Ga", 0.3333, 0.5, 0.4185], ["Ga", 0.5, 0.8333, 0.4185], ["Ga", 0.5, 0.3333, 0.4185], ["Ga", 0.6667, 0.6667, 0.4185], ["Ga", 0.8333, 1.0, 0.4185], ["Ga", 0.6667, 0.1667, 0.4185], ["Ga", 0.8333, 0.5, 0.4185], ["Ga", 0.0, 0.8333, 0.4185], ["Ga", 1.0, 0.3333, 0.4185], ["N", 0.0, 0.5, 0.4053], ["N", 0.1667, 0.8333, 0.4053], ["N", 0.0, 0.0, 0.4053], ["N", 0.1667, 0.3333, 0.4053], ["N", 0.3333, 0.6667, 0.4053], ["N", 0.3333, 0.1667, 0.4053], ["N", 0.5, 0.5, 0.4053], ["N", 0.6667, 0.8333, 0.4053], ["N", 0.5, 0.0, 0.4053], ["N", 0.6667, 0.3333, 0.4053], ["N", 0.8333, 0.6667, 0.4053], ["N", 0.8333, 0.1667, 0.4053], ["Ga", 0.0, 0.5, 0.3649], ["Ga", 0.1667, 0.8333, 0.3649], ["Ga", 0.0, 0.0, 0.3649], ["Ga", 0.1667, 0.3333, 0.3649], ["Ga", 0.3333, 0.6667, 0.3649], ["Ga", 0.3333, 0.1667, 0.3649], ["Ga", 0.5, 0.5, 0.3649], ["Ga", 0.6667, 0.8333, 0.3649], ["Ga", 0.5, 0.0, 0.3649], ["Ga", 0.6667, 0.3333, 0.3649], ["Ga", 0.8333, 0.6667, 0.3649], ["Ga", 0.8333, 0.1667, 0.3649], ["N", 0.1667, 0.6667, 0.3516], ["N", 0.3333, 1.0, 0.3516], ["N", 0.1667, 0.1667, 0.3516], ["N", 0.3333, 0.5, 0.3516], ["N", 0.5, 0.8333, 0.3516], ["N", 0.5, 0.3333, 0.3516], ["N", 0.6667, 0.6667, 0.3516], ["N", 0.8333, 1.0, 0.3516], ["N", 0.6667, 0.1667, 0.3516], ["N", 0.8333, 0.5, 0.3516], ["N", 0.0, 0.8333, 0.3516], ["N", 1.0, 0.3333, 0.3516], ["H", 0.3333, 1.0, 0.3306], ["H", 0.1667, 0.1667, 0.3306], ["H", 0.3333, 0.5, 0.3306], ["H", 0.5, 0.8333, 0.3306], ["H", 0.6667, 0.6667, 0.3306], ["H", 0.6667, 0.1667, 0.3306], ["H", 0.8333, 0.5, 0.3306], ["H", 0.0, 0.8333, 0.3306], ["H", 1.0, 0.3333, 0.3306], ["Ga", 0.0008, 0.5015, 0.0005], ["Ga", 0.1673, 0.8365, 0.9992], ["Ga", 0.9996, 0.0, 0.0003], ["Ga", 0.1671, 0.3313, 0.0005], ["Ga", 0.3334, 0.6687, 0.9995], ["Ga", 0.3346, 0.168, 0.0003], ["Ga", 0.4995, 0.501, 0.9983], ["Ga", 0.6638, 0.8299, 0.0015], ["Ga", 0.5001, 0.9994, 0.9997], ["Ga", 0.669, 0.3312, 0.0004], ["Ga", 0.8308, 0.6649, 0.001], ["Ga", 0.8356, 0.1628, 0.9997], ["N", 0.167, 0.6691, 0.013], ["N", 0.3348, 0.0006, 0.0131], ["N", 0.1666, 0.1657, 0.0138], ["N", 0.3328, 0.5007, 0.013], ["N", 0.4988, 0.8337, 0.0134], ["N", 0.5026, 0.3355, 0.0123], ["N", 0.6641, 0.6642, 0.0138], ["N", 0.8324, 0.9959, 0.0139], ["N", 0.6675, 0.1635, 0.0131], ["N", 0.8343, 0.4992, 0.0139], ["N", 1.0, 0.8331, 0.0127], ["N", 0.0008, 0.3338, 0.0125], ["Ga", 0.167, 0.6673, 0.0533], ["Ga", 0.3336, 0.9999, 0.0534], ["Ga", 0.1667, 0.1665, 0.0538], ["Ga", 0.3337, 0.5004, 0.0532], ["Ga", 0.4996, 0.8336, 0.0536], ["Ga", 0.5005, 0.3343, 0.053], ["Ga", 0.6659, 0.6659, 0.0537], ["Ga", 0.8333, 0.9995, 0.0538], ["Ga", 0.6666, 0.1659, 0.0533], ["Ga", 0.8335, 0.4998, 0.0538], ["Ga", 0.0003, 0.8334, 0.0533], ["Ga", 0.0001, 0.3334, 0.0533], ["N", 0.0, 0.5, 0.0668], ["N", 0.1667, 0.8333, 0.0668], ["N", 0.0, 0.0, 0.0668], ["N", 0.1667, 0.3333, 0.0668], ["N", 0.3333, 0.6667, 0.0668], ["N", 0.3333, 0.1667, 0.0668], ["N", 0.5, 0.5, 0.0668], ["N", 0.6667, 0.8333, 0.0668], ["N", 0.5, 0.0, 0.0668], ["N", 0.6667, 0.3333, 0.0668], ["N", 0.8333, 0.6667, 0.0668], ["N", 0.8333, 0.1667, 0.0668], ["Ga", 0.0, 0.5, 0.1073], ["Ga", 0.1667, 0.8333, 0.1073], ["Ga", 0.0, 0.0, 0.1073], ["Ga", 0.1667, 0.3333, 0.1073], ["Ga", 0.3333, 0.6667, 0.1073], ["Ga", 0.3333, 0.1667, 0.1073], ["Ga", 0.5, 0.5, 0.1073], ["Ga", 0.6667, 0.8333, 0.1073], ["Ga", 0.5, 0.0, 0.1073], ["Ga", 0.6667, 0.3333, 0.1073], ["Ga", 0.8333, 0.6667, 0.1073], ["Ga", 0.8333, 0.1667, 0.1073], ["N", 0.1667, 0.6667, 0.1205], ["N", 0.3333, 1.0, 0.1205], ["N", 0.1667, 0.1667, 0.1205], ["N", 0.3333, 0.5, 0.1205], ["N", 0.5, 0.8333, 0.1205], ["N", 0.5, 0.3333, 0.1205], ["N", 0.6667, 0.6667, 0.1205], ["N", 0.8333, 1.0, 0.1205], ["N", 0.6667, 0.1667, 0.1205], ["N", 0.8333, 0.5, 0.1205], ["N", 0.0, 0.8333, 0.1205], ["N", 1.0, 0.3333, 0.1205], ["Ga", 0.1667, 0.6667, 0.1609], ["Ga", 0.3333, 1.0, 0.1609], ["Ga", 0.1667, 0.1667, 0.1609], ["Ga", 0.3333, 0.5, 0.1609], ["Ga", 0.5, 0.8333, 0.1609], ["Ga", 0.5, 0.3333, 0.1609], ["Ga", 0.6667, 0.6667, 0.1609], ["Ga", 0.8333, 1.0, 0.1609], ["Ga", 0.6667, 0.1667, 0.1609], ["Ga", 0.8333, 0.5, 0.1609], ["Ga", 0.0, 0.8333, 0.1609], ["Ga", 1.0, 0.3333, 0.1609], ["N", 0.0, 0.5, 0.1741], ["N", 0.1667, 0.8333, 0.1741], ["N", 0.0, 0.0, 0.1741], ["N", 0.1667, 0.3333, 0.1741], ["N", 0.3333, 0.6667, 0.1741], ["N", 0.3333, 0.1667, 0.1741], ["N", 0.5, 0.5, 0.1741], ["N", 0.6667, 0.8333, 0.1741], ["N", 0.5, 0.0, 0.1741], ["N", 0.6667, 0.3333, 0.1741], ["N", 0.8333, 0.6667, 0.1741], ["N", 0.8333, 0.1667, 0.1741], ["Ga", 0.0, 0.5, 0.2145], ["Ga", 0.1667, 0.8333, 0.2145], ["Ga", 0.0, 0.0, 0.2145], ["Ga", 0.1667, 0.3333, 0.2145], ["Ga", 0.3333, 0.6667, 0.2145], ["Ga", 0.3333, 0.1667, 0.2145], ["Ga", 0.5, 0.5, 0.2145], ["Ga", 0.6667, 0.8333, 0.2145], ["Ga", 0.5, 0.0, 0.2145], ["Ga", 0.6667, 0.3333, 0.2145], ["Ga", 0.8333, 0.6667, 0.2145], ["Ga", 0.8333, 0.1667, 0.2145], ["N", 0.1667, 0.6667, 0.2277], ["N", 0.3333, 1.0, 0.2277], ["N", 0.1667, 0.1667, 0.2277], ["N", 0.3333, 0.5, 0.2277], ["N", 0.5, 0.8333, 0.2277], ["N", 0.5, 0.3333, 0.2277], ["N", 0.6667, 0.6667, 0.2277], ["N", 0.8333, 1.0, 0.2277], ["N", 0.6667, 0.1667, 0.2277], ["N", 0.8333, 0.5, 0.2277], ["N", 0.0, 0.8333, 0.2277], ["N", 1.0, 0.3333, 0.2277], ["H", 0.3333, 1.0, 0.2488], ["H", 0.1667, 0.1667, 0.2488], ["H", 0.3333, 0.5, 0.2488], ["H", 0.5, 0.8333, 0.2488], ["H", 0.6667, 0.6667, 0.2488], ["H", 0.6667, 0.1667, 0.2488], ["H", 0.8333, 0.5, 0.2488], ["H", 0.0, 0.8333, 0.2488], ["H", 1.0, 0.3333, 0.2488], ["O", 0.4916, 0.0014, 0.616], ["Ga", 0.6958, 0.5708, 0.8299], ["Mg", 0.613, 0.4436, 0.8918], ["Ga", 0.5815, 0.0105, 0.8953], ["N", 0.924, 0.9275, 0.7624], ["O", 0.8335, 0.847, 0.9204], ["O", 0.4437, 0.7784, 0.8134], ["O", 0.6139, 0.7944, 0.7707], ["Ga", 0.4277, 0.7831, 0.7734], ["Ga", 0.0143, 0.36, 0.6332], ["O", 0.0169, 0.5055, 0.6153], ["O", 0.6822, 0.2041, 0.9044], ["N", 0.1638, 0.0896, 0.9112], ["O", 0.2872, 0.6093, 0.7588], ["Mg", 0.3386, 0.0121, 0.9426], ["Ga", 0.4981, 0.3113, 0.6317], ["O", 0.8915, 0.9538, 0.8561], ["O", 0.3268, 0.5518, 0.7054], ["N", 0.3314, 0.6732, 0.9596], ["Mg", 0.1473, 0.6694, 0.7496], ["O", 0.8465, 0.7272, 0.8135], ["O", 0.2704, 0.4949, 0.9116], ["Mg", 0.9138, 0.9299, 0.8082], ["O", 0.6825, 0.4344, 0.6991], ["Mg", 0.1948, 0.151, 0.6934], ["Mg", 0.2848, 0.1266, 0.8181], ["Ga", 0.5029, 0.8385, 0.9425], ["N", 0.3165, 0.5663, 0.8599], ["O", 0.7966, 0.5163, 0.9133], ["Ga", 0.4363, 0.6347, 0.8909], ["O", 0.7106, 0.4484, 0.8042], ["O", 0.68, 0.9838, 0.9238], ["Ga", 0.1126, 0.8176, 0.6906], ["O", 0.2011, 0.0865, 0.8553], ["Mg", 0.5313, 0.4346, 0.784], ["O", 0.2294, 0.7712, 0.7101], ["Ga", 0.9322, 0.6004, 0.8854], ["N", 0.5397, 0.9889, 0.7659], ["O", 0.0077, 0.6993, 0.7675], ["O", 0.8356, 0.1384, 0.9626], ["O", 0.7011, 0.3265, 0.963], ["Mg", 0.5496, 0.1617, 0.8489], ["O", 0.3417, 0.8352, 0.6585], ["O", 0.3198, 0.1541, 0.9627], ["Mg", 0.776, 0.7645, 0.8805], ["O", 0.4424, 0.4455, 0.7485], ["Ga", 0.8282, 0.4979, 0.949], ["Ga", 0.8605, 0.8574, 0.6966], ["O", 0.1079, 0.9588, 0.8071], ["Mg", 0.8891, 0.5563, 0.6974], ["O", 0.6537, 0.8215, 0.9629], ["Ga", 0.8212, 0.9753, 0.9444], ["O", 0.51, 0.1933, 0.6582], ["O", 0.6651, 0.0695, 0.8593], ["O", 0.1768, 0.9795, 0.6697], ["O", 0.0152, 0.0192, 0.6193], ["Ga", 0.1731, 0.1776, 0.6318], ["Mg", 0.3932, 0.0377, 0.7765], ["Ga", 0.0775, 0.8946, 0.7696], ["O", 0.0215, 0.5163, 0.718], ["O", 0.219, 0.8086, 0.8525], ["O", 0.3422, 0.6684, 0.618], ["O", 0.7136, 0.5926, 0.7594], ["Ga", 0.1686, 0.6769, 0.9464], ["Mg", 0.3238, 0.4878, 0.6468], ["O", 0.6792, 0.7191, 0.7133], ["Mg", 0.0782, 0.8776, 0.8467], ["Ga", 0.5409, 0.252, 0.6962], ["Ga", 0.1713, 0.163, 0.9458], ["Ga", 0.3247, 0.8497, 0.8209], ["Ga", 0.5103, 0.7019, 0.6986], ["O", 0.5013, 0.4768, 0.6211], ["O", 0.9416, 0.7565, 0.7081], ["O", 0.1439, 0.4889, 0.6603], ["Ga", 0.4844, 0.8251, 0.6392], ["O", 0.5778, 0.6022, 0.9035], ["O", 0.327, 0.1649, 0.616], ["O", 0.263, 0.2833, 0.6612], ["O", 0.1253, 0.7075, 0.9114], ["O", 0.1787, 0.8418, 0.9605], ["O", 0.618, 0.7653, 0.8552], ["Ga", 0.6274, 0.0299, 0.731], ["O", 0.16, 0.8362, 0.6171], ["O", 0.2352, 0.0131, 0.75], ["O", 0.3814, 0.2292, 0.712], ["N", 0.4432, 0.8096, 0.9026], ["O", 0.9838, 0.4728, 0.8757], ["O", 0.4863, 0.2659, 0.8727], ["Ga", 0.7275, 0.9511, 0.8452], ["Ga", 0.9797, 0.0975, 0.7407], ["Ga", 0.7007, 0.992, 0.7791], ["O", 0.4912, 0.5192, 0.9604], ["O", 0.824, 0.8575, 0.6591], ["O", 0.9786, 0.7845, 0.8811], ["Ga", 0.8443, 0.6055, 0.7854], ["O", 0.1877, 0.327, 0.962], ["O", 0.0225, 0.26, 0.8791], ["Mg", 0.8521, 0.2702, 0.8822], ["O", 0.0209, 0.6753, 0.6644], ["Mg", 0.4119, 0.9169, 0.6947], ["O", 0.6562, 0.8434, 0.6167], ["O", 0.8225, 0.6883, 0.6176], ["Ga", 0.3237, 0.5004, 0.9471], ["O", 0.0035, 0.5288, 0.9617], ["O", 0.5219, 0.5346, 0.8175], ["O", 0.4153, 0.0478, 0.8211], ["O", 0.7493, 0.5635, 0.8645], ["O", 0.2719, 0.8224, 0.7838], ["O", 0.1591, 0.332, 0.6163], ["Mg", 0.0235, 0.8742, 0.9187], ["O", 0.8068, 0.6403, 0.9636], ["N", 0.1614, 0.2566, 0.741], ["Mg", 0.6725, 0.6682, 0.9403], ["Mg", 0.1614, 0.6713, 0.6378], ["Ga", 0.3147, 0.1315, 0.8866], ["O", 0.5324, 0.861, 0.7118], ["Ga", 0.2819, 0.4549, 0.7417], ["O", 0.796, 0.0182, 0.8105], ["Ga", 0.6455, 0.1462, 0.636], ["O", 0.6506, 0.3065, 0.616], ["O", 0.8054, 0.0902, 0.746], ["O", 0.0009, 0.0155, 0.9619], ["Ga", 0.306, 0.2138, 0.7487], ["Mg", 0.9912, 0.82, 0.6385], ["O", 0.9797, 0.0423, 0.7034], ["N", 0.843, 0.1812, 0.6242], ["Mg", 0.6092, 0.5143, 0.7254], ["O", 0.3705, 0.0026, 0.9007], ["Ga", 0.1707, 0.5723, 0.696], ["Ga", 0.2804, 0.8077, 0.8883], ["Mg", 0.0529, 0.1054, 0.876], ["Ga", 0.4553, 0.6417, 0.8335], ["Mg", 0.6919, 0.1627, 0.9436], ["Ga", 0.7951, 0.9927, 0.6402], ["O", 0.6401, 0.9943, 0.6571], ["O", 0.5043, 0.6738, 0.6605], ["O", 0.3925, 0.2276, 0.7836], ["O", 0.4984, 0.9973, 0.9602], ["Ga", 0.1496, 0.4479, 0.8777], ["Mg", 0.6653, 0.6842, 0.6371], ["Ga", 0.748, 0.7734, 0.7536], ["Mg", 0.3175, 0.9866, 0.6396], ["O", 0.5609, 0.1068, 0.7066]]}, "definitions": "The barrier for holes is the channel's valence edge less the insulator's, and that for electrons is the insulator's conduction edge less the channel's. By our own rule, the glass's valence edge passes over one filled level for every 20 anions, which in oxides usually puts it 0.2 to 0.7 eV under the highest, and with nitrogen can put it further. Its conduction edge passes over up to as many empty levels that are spread over fewer than ten atoms.", "run_times": ["r²SCAN and HSE06 on the channel's crystal (4 atoms): 11 s on 16 vCPUs (Intel Xeon).", "melt, quench and vibrations of the glass with PET-MAD, 6 runs (130 atoms): 2,520 to 3,074 s each on 4 vCPUs (AMD EPYC).", "r²SCAN relaxation of the glass in the DFT code, 6 runs (130 atoms): 175 to 736 s each on 16 vCPUs (Intel Xeon).", "levels of the glass in the DFT code, once with HSE06 and twice with dielectric-dependent PBE0, 6 runs (130 atoms): 606 to 897 s each on 16 vCPUs (Intel Xeon).", "melt and quench of the insulator on the channel with PET-MAD, 10 runs (311 atoms): 611 to 3,548 s each on 16 vCPUs (AMD EPYC, Intel Xeon).", "r²SCAN relaxation of the stack in the DFT code, 10 runs (401 atoms): 311 to 645 s each on 16 vCPUs (AMD EPYC, Intel Xeon)."]}